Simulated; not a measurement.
{"material": "Pm-3m VIr₃(111) on P6₃/mmc Nb₂GaC(0001)", "family": "joints between two conductors", "design": {"substrate": "Nb2GaC", "film": "VIr3", "fit": 1}, "method": "One abrupt interface between two stoichiometric slabs in vacuum, at 0 K, with the film strained to the substrate. Indices are on the axes of each space group's standard setting. Each crystal was relaxed beforehand in r²SCAN+rVV10 in VASP. The learned potential PET-MAD ranked its faces and endings, and with D3 chose the arrangement, and but for magnetic metals and some other magnets set the film's thinning and inner displacements and each slab's far face, which DFT holds as they are. r²SCAN+rVV10 in our DFT code (PAW, 480 eV, dipole correction) relaxed up to 6 Å on each side of the interface, and the same atoms of each slab alone, for up to three pairs of endings. The values are those of the pair with the highest work of separation less the cost of its two cuts, which is the potential's less what the bare slabs gain in DFT.", "check_against_measurements": {"summary": "The works were compared with published values for 30 pairs. The 6 pairs of solid elements, whose values rest on estimated surface energies, were 0.27 J/m² off (root mean square), but the 24 of a metal on a carbide, nitride or boride, mostly measured as liquid drops and then raised by 28% (the median by which the solid metals' calculated surface energies exceed their liquids' measured surface tensions), were 1.3 J/m² too high on average, and their differences hardly beat predicting none (1.15 against 1.26 J/m²). The work functions of 41 faces, nearly all of elements, were 0.31 eV off, and 0.11 eV too low on average. Works between other compounds, and the distance, are unchecked. About a fifth of the library was added after this comparison: most of its magnets, ordered alloys and semimetals, every crystal of over 24 atoms, and those with Pr, Nd or a noble gas.", "properties": {"work of separation": {"bar": "missed, with an error in a change of 1.18 J/m², against a bar of 0.45 and 1.44 for predicting no change", "least_change_taken_as_resolved": "1.45 J/m²"}, "contact potential": {"bar": "missed, with an error in a change of 0.41 eV, against a bar of 0.30 and 0.82 for predicting no change", "least_change_taken_as_resolved": "0.45 eV"}}}, "warnings": ["Nothing tests how far the two crystals would react in time, or whether this interface could be grown. Other faces, endings or oxygen contents can give very different values."], "substrate": {"formula": "Nb2GaC", "space_group": "P6_3/mmc", "lattice_lengths_A": [3.126, 3.126, 13.54], "face": "(0001)", "cells_in_the_ending": 1, "outer_planes_before_relaxing": "Nb, C at 1.2 Å, Nb at 2.5 Å", "on_the_relaxed_bare_face": "each element's outermost atom lies at a depth of 0.0 Å for Nb, 1.1 Å for C and 4.6 Å for Ga", "bare_work_function_eV": 4.78}, "film": {"formula": "VIr3", "space_group": "Pm-3m", "lattice_lengths_A": [3.8, 3.8, 3.8], "face": "(111)", "cells_in_the_ending": 1, "outer_planes_before_relaxing": "VIr₃, VIr₃ at 2.2 Å", "on_the_relaxed_bare_face": "each element's outermost atom lies at a depth of 0.0 Å for Ir and 0.1 Å for V", "note": "The lattice lengths are the unstrained crystal's, and the bare levels the strained film's.", "bare_work_function_eV": 5.46}, "fit": "1 cell of VIr₃(111) on 3 of Nb₂GaC(0001), with [1-10] along [1-100], in 25.4 Å² and 48 atoms; the film is strained by +0.8% and +0.8% in the plane and −0.1% along its normal", "values": {"work_of_separation_J_per_m2": 5.91, "shortest_distance_across_A": 2.54, "contact_potential_eV": 0.68}, "standard_errors": {}, "definitions": {"work_of_separation_J_per_m2": "The energy to part the interface into two relaxed slabs, with the film still strained.", "shortest_distance_across_A": "The shortest distance between an atom of the substrate and one of the film.", "contact_potential_eV": "The film's work function less the substrate's, on the bare faces that join."}, "search": ["the learned potential PET-MAD, with D3's dispersion, relaxed 32 placings of 2 pairs of endings, and has a work of separation of 6.22 J/m² for this one", "Nb₂GaC ends, before relaxing and in one cell of its face, in Nb, C at 1.2 Å, Nb at 2.5 Å", "VIr₃ ends, before relaxing and in one cell of its face, in VIr₃, VIr₃ at 2.2 Å"], "other_endings": [], "bonding": "shortest distance across 2.54 Å (Ir–Nb, the film's atom first); contacts within 1.17 times their covalent radii and 0.7 Å of both atoms' shortest: Ir–Nb 27.6 per nm² at 2.54–3.15 Å, V–Nb 3.9 per nm² at 2.63 Å", "structure": {"cell_A": [[0.0, 5.415, 0.0], [-4.689, -2.707, 0.0], [0.0, 0.0, 38.4]], "symbols": "Ga Nb C Nb Ga Nb C Nb Ga Nb C Nb Ga Nb C Nb Ga Nb C Nb Ga Nb C Nb V Ir Ir Ir V Ir Ir Ir V Ir Ir Ir V Ir Ir Ir V Ir Ir Ir V Ir Ir Ir", "substrate_atoms": 24, "positions_from_the_learned_potential_A": [[-3.12, 1.8, 6.94], [-1.57, 0.9, 9.04], [-3.13, -0.0, 10.26], [-3.13, 1.8, 11.49], [-1.56, 0.9, 13.65], [-3.14, 1.8, 15.82], [-3.13, 0.0, 17.06], [-1.56, 0.94, 18.25], [-4.69, -0.91, 6.94], [-3.13, -1.81, 9.04], [-0.0, -0.0, 10.26], [-0.0, 1.8, 11.49], [-3.13, -1.8, 13.65], [-4.68, -0.91, 15.81], [-0.0, 5.41, 17.07], [-3.08, 3.61, 18.26], [-1.56, 4.51, 6.94], [-0.0, 3.61, 9.04], [-1.57, 2.71, 10.26], [-1.57, -0.9, 11.49], [-0.0, 3.61, 13.65], [-1.56, -0.89, 15.81], [-1.56, 2.71, 16.98], [-0.07, 3.57, 18.28], [-0.95, 1.29, 31.4], [-3.28, -0.1, 31.46], [-3.27, 2.67, 31.46], [-0.98, 4.0, 31.46], [-2.51, -1.42, 29.43], [-0.16, -0.07, 29.34], [-0.17, 2.65, 29.34], [-2.52, 1.29, 29.34], [-4.07, 1.29, 27.09], [-1.73, 2.64, 27.15], [-1.73, -0.06, 27.15], [-4.08, -1.42, 27.15], [-0.93, 1.3, 25.03], [-3.3, -0.07, 24.96], [-3.28, 2.64, 24.95], [-0.95, 4.01, 24.96], [-2.58, -1.46, 22.71], [-0.15, -0.04, 22.77], [-0.18, 2.67, 22.79], [-2.48, 1.26, 22.78], [-3.96, 1.35, 20.76], [-1.77, 2.61, 20.53], [-1.69, -0.19, 20.56], [-4.16, -1.36, 20.54]], "relaxed_positions_A": [[-3.12, 1.8, 6.94], [-1.57, 0.9, 9.04], [-3.13, -0.0, 10.26], [-3.13, 1.8, 11.49], [-1.56, 0.9, 13.65], [-3.14, 1.8, 15.82], [-3.14, 0.01, 17.08], [-1.58, 0.94, 18.3], [-4.69, -0.91, 6.94], [-3.13, -1.81, 9.04], [-0.0, -0.0, 10.26], [-0.0, 1.8, 11.49], [-3.13, -1.8, 13.65], [-4.67, -0.91, 15.82], [-0.01, 5.41, 17.09], [-3.09, 3.59, 18.31], [-1.56, 4.51, 6.94], [-0.0, 3.61, 9.04], [-1.57, 2.71, 10.26], [-1.57, -0.9, 11.49], [0.0, 3.61, 13.65], [-1.56, -0.89, 15.82], [-1.57, 2.7, 16.99], [-0.09, 3.56, 18.28], [-0.93, 1.3, 31.42], [-3.26, -0.09, 31.48], [-3.25, 2.68, 31.48], [-0.96, 4.0, 31.48], [-2.49, -1.41, 29.45], [-0.14, -0.06, 29.36], [-0.14, 2.66, 29.36], [-2.5, 1.3, 29.36], [-4.05, 1.3, 27.11], [-1.71, 2.65, 27.17], [-1.71, -0.05, 27.17], [-4.06, -1.41, 27.17], [-0.92, 1.3, 25.03], [-3.27, -0.06, 24.98], [-3.26, 2.66, 24.97], [-0.93, 4.01, 24.98], [-2.55, -1.43, 22.73], [-0.12, -0.04, 22.79], [-0.16, 2.67, 22.8], [-2.47, 1.28, 22.8], [-3.94, 1.37, 20.72], [-1.74, 2.62, 20.58], [-1.67, -0.18, 20.59], [-4.13, -1.36, 20.58]], "largest_force_eV_per_A": 0.04}, "run_times": ["structure search with the learned potential PET-MAD and D3 (48 atoms): 136 s on 16 vCPUs (AMD EPYC).", "r²SCAN+rVV10 relaxation of a slab in our DFT code, 3 runs (24 to 48 atoms): 30 to 113 s each on 16 vCPUs (AMD EPYC).", "r²SCAN+rVV10 single point of a slab in our DFT code, 3 runs (24 to 48 atoms): 23 to 115 s each on 16 vCPUs (AMD EPYC)."]}